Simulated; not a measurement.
{"formula": "Ce2NiSe4", "space_group": "P2_1/m", "property": "Bader charges", "method": {"name": "r²SCAN, with Bader's analysis of the density", "program": "our DFT code", "known_error": "In our tests on over 100 crystals, our DFT code's and VASP's mean charges of an element differed by 0.01 e in the median, and by about 0.3 e at most, in perchlorates, where our DFT code's match a calculation with all the electrons."}, "notes": ["Sites are numbered by element in the order of the structure's list, and are given only where an element's atoms differ by 0.05 e or more.", "A Bader charge is not an oxidation state: in a salt it's usually smaller, and in an alloy it also counts how the atoms share the space.", "Our own script averages the atoms' charges, and gives any maximum of the density on a bond between two like atoms of a non-metal or metalloid to those atoms.", "Electrons between the atoms, as in an electride, count as an atom's unless the density has a maximum there.", "The remaining notes are on the crystal's structure and ground state.", "r²SCAN leaves the 4f electron of trivalent Ce at the Fermi level, which can make an insulator a metal. A partly filled 4f shell has several states in r²SCAN, and a calculation can end in one that is up to 0.1 eV per atom above the lowest.", "Without a U, r²SCAN can turn an insulating sulfide or selenide with moments into a metal, as r²SCAN did GaV₄S₈ in our tests, though most such metals had no gap in HSE06 either.", "r²SCAN can give a metal moments that are too large, or that the real one lacks, and can choose the wrong order."], "caution": "The crystal's structure or ground state is in some doubt; see the notes after the results.", "structure": {"cell": {"a": 6.976, "b": 5.964, "c": 8.385, "beta": 106.98}, "sites": [["Ce", "2e", 0.2293, 0.25, 0.4303], ["Ce", "2e", 0.2409, 0.25, 0.9375], ["Ni", "2e", 0.7521, 0.25, 0.8187], ["Se", "2e", 0.9182, 0.25, 0.1028], ["Se", "2e", 0.9239, 0.25, 0.613], ["Se", "4f", 0.4925, 0.5046, 0.7456]], "relaxed_in": "r²SCAN", "starting_structure": "a calculated one from the Alexandria database"}, "values": {"mean_charges_e": {"Ce": 1.79, "Ni": 0.29, "Se": -0.97}, "charges_of_unlike_sites_e": {"Se1": -1.08, "Se2": -1.09, "Se3": -0.85}, "mean_basin_volumes_Å3": {"Ce": 20.6, "Ni": 13.1, "Se": 28.1}}, "ground_state": {"method": "r²SCAN", "program": "our DFT code", "energy_above_hull_meV_per_atom": null, "magnetic_order": "ferrimagnetic", "kind_of_order_is_decided_in_this_method": false}, "notes_on_the_results": {"notes": ["The remaining notes are on the crystal's structure and ground state.", "The magnetic order is undecided, since the lowest states are too close to rank with confidence."]}, "run_times": {"this_property": ["Our DFT code, r²SCAN single point with Bader charges (14 atoms, 280 k-points, spin-polarised): 17 min on 32 vCPUs (Intel Xeon)."]}}